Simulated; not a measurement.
{"formula": "TiNi3Al2", "space_group": "P-3m1", "property": "electric field gradients and quadrupole couplings", "method": {"name": "r²SCAN", "program": "our DFT code", "known_error": "In our tests on 74 crystals, 83 quadrupole couplings of various elements lay typically 10% from the measured ones, and within 25% four times in five, though small ones can be far off."}, "notes": ["The gradients are for atoms at rest. Vzz is the tensor's principal value of largest size. A coupling is the size of eQVzz/h, for the isotope's tabulated quadrupole moment Q (Stone, IAEA, INDC(NDS)-0833, 2021). A site's number counts its element's sites in the structure's order."], "caution": "Some of these results are doubtful; see the notes after them.", "structure": {"cell": {"a": 4.105, "c": 10.077}, "sites": [["Ti", "2d", "1/3", "2/3", 0.1654], ["Ni", "2c", 0, 0, 0.2516], ["Ni", "2d", "1/3", "2/3", 0.4161], ["Ni", "2d", "1/3", "2/3", 0.9089], ["Al", "1a", 0, 0, 0], ["Al", "1b", 0, 0, 0.5], ["Al", "2d", "1/3", "2/3", 0.6627]], "relaxed_in": "r²SCAN", "starting_structure": "a calculated one from the Alexandria database"}, "values": {"sites": {"Ti": {"Vzz_1e21_V_per_m2": 0.7, "asymmetry": 0.0, "isotope": "49Ti", "quadrupole_coupling_size_MHz": 4.2, "highest_NQR_line_MHz": 0.901}, "Ni1": {"Vzz_1e21_V_per_m2": -0.44, "asymmetry": 0.0, "isotope": "61Ni", "quadrupole_coupling_size_MHz": 1.73, "highest_NQR_line_MHz": 0.865}, "Ni2": {"Vzz_1e21_V_per_m2": 1.39, "asymmetry": 0.0, "isotope": "61Ni", "quadrupole_coupling_size_MHz": 5.45, "highest_NQR_line_MHz": 2.73}, "Ni3": {"Vzz_1e21_V_per_m2": -0.47, "asymmetry": 0.0, "isotope": "61Ni", "quadrupole_coupling_size_MHz": 1.84, "highest_NQR_line_MHz": 0.921}, "Al1": {"Vzz_1e21_V_per_m2": -0.26, "asymmetry": 0.0, "Vzz_axis": "along c (towards a neighbouring Ni)", "isotope": "27Al", "quadrupole_coupling_size_MHz": 0.918, "highest_NQR_line_MHz": 0.275}, "Al2": {"Vzz_1e21_V_per_m2": 0.26, "asymmetry": 0.0, "Vzz_axis": "along c (towards a neighbouring Ni)", "isotope": "27Al", "quadrupole_coupling_size_MHz": 0.918, "highest_NQR_line_MHz": 0.275}, "Al3": {"Vzz_1e21_V_per_m2": -0.27, "asymmetry": 0.0, "Vzz_axis": "along c (towards a neighbouring Ni)", "isotope": "27Al", "quadrupole_coupling_size_MHz": 0.97, "highest_NQR_line_MHz": 0.291}}}, "ground_state": {"method": "r²SCAN", "program": "our DFT code", "energy_above_hull_meV_per_atom": 11, "magnetic_order": "none"}, "notes_on_the_results": {"notes": ["By Löwdin's projections, Al1's p orbital along the axis of Vzz holds 0.96 electrons, and the two across it 0.95 each on average; Al2's p orbital along the axis of Vzz holds 0.81 electrons, and the two across it 0.82 each on average; Al3's p orbital along the axis of Vzz holds 0.91 electrons, and the two across it 0.88 each on average. These counts move charge from anions to cations, so they compare only between sites with like neighbours, and to about 0.03 electron. In our tests an imbalance of under 0.2 electron followed the gradient poorly.", "The gradient at Ni1, Ni2 and Ni3 is less sure than the known error says. In our repeats of gradients over 0.3 × 10²¹ V/m² that passed our other checks, our DFT code's and VASP's sizes differed by over a quarter at 17 of 48 sites of Ni and 12 of 44 of Ir, against 4% of all others.", "At Ti, Ni1, Ni2 and Ni3, a coarser mesh of k-points may change the gradient by up to a quarter, or by 0.04 × 10²¹ V/m² where it is small."]}, "run_times": {"this_property": ["Our DFT code, r²SCAN single point with electric field gradients (12 atoms, 1,701 k-points): 15 s on 16 vCPUs (AMD EPYC).", "Our DFT code, r²SCAN single point with electric field gradients (12 atoms, 576 k-points): 20 s on 4 vCPUs (AMD EPYC).", "Our DFT code, r²SCAN single point (12 atoms, 576 k-points): 26 s on 4 vCPUs (AMD EPYC).", "Together these used 7.1 vCPU-minutes."]}}